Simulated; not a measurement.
{"formula": "Sc6PdTe2", "space_group": "P-62m", "property": "magnetic moments under pressure", "method": {"name": "r²SCAN, from cells of slightly less and more volume with the shape and atoms relaxed, at 0 K", "program": "dft", "known_error": "In our tests of r²SCAN on three strongly magnetic metals, the net moment's fall with pressure was within 12% of the measured one in two of them, but three times too small in YFe₂, and in 29 crystals whose d ln m/d ln V was 1 or more, another meta-GGA found no magnetic order in half, and typically differed by a factor of two in the rest."}, "notes": ["The values leave out spin–orbit coupling."], "caution": "The crystal's structure or ground state is in some doubt; see the notes after the results.", "values": {"log_moment_slope_with_log_volume": 1.72, "hydrostatic_bulk_modulus_GPa": 77.7}, "structure": {"cell": {"a": 7.817, "c": 3.781}, "sites": [["Sc", "3f", 0.3949, 0, 0], ["Sc", "3g", 0.7531, 0, 0.5], ["Pd", "1a", 0, 0, 0], ["Te", "2d", "1/3", "2/3", 0.5]], "relaxed_in": "r²SCAN", "starting_structure": "a calculated one from the Alexandria database"}, "ground_state": {"method": "r²SCAN", "program": "dft", "energy_above_hull_meV_per_atom": 7, "magnetic_order": "ferromagnetic", "kind_of_order_is_decided_in_this_method": false}, "notes_on_the_results": {"notes": ["With 2% less and more volume (steps of 0.02 in ln V), and the shape and atoms relaxed, in the same magnetic order, the pressure changes by +1.62 and −1.48 GPa, which is a bulk modulus of 77.7 GPa. Each 1% of volume changes a by 0.30% and c by 0.40%.", "The integral of the spin density's size, which is 0.05 μB per atom, changes by −3.76% when squeezed and by +3.11% when stretched, so d ln m/d ln V is 1.72. The net moment changes by −0.016 and +0.016 μB per formula unit.", "The remaining notes are on the crystal's structure and ground state.", "DFT often gives a metal weak moments that the real one lacks, so this one's may not be real."]}, "run_times": {"this_property": ["r²SCAN relaxation in a fixed cell, 5 runs (9 atoms, 637 k-points, spin-polarised): from 25 s (1 step) to 54 s (4 steps) on 16 vCPUs (AMD EPYC), summing to 3.7 min."]}}